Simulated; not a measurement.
{"formula": "PbCe2Cl2", "space_group": "P-3m1", "property": "effective masses", "method": {"name": "r²SCAN+rVV10 without spin–orbit coupling or phonons, as the bare bands' conductivity masses, averaged over each edge's carriers at 300 K", "program": "The DFT code and BoltzTraP2 26.3.1"}, "notes": ["A carrier's mass is the harmonic mean over directions.", "The distance to the next band is the least at one k-point, among the states within 0.1 eV of the edge.", "The masses are averaged over magnetic domains.", "Spin–orbit coupling on its heavy atoms can change the masses markedly.", "The moments are held in their order, which a real crystal may have lost at 300 K. Another order, even of nearly the same energy, can halve or double a heavy mass.", "The magnetic cell is 4 times as large as the crystal's primitive cell. That folds the bands, so the next band can be the same one, brought from another wavevector.", "The remaining notes are on the crystal's structure and ground state.", "r²SCAN leaves the 4f electron of trivalent Ce at the Fermi level, which can make an insulator a metal. A partly filled 4f shell has several states in r²SCAN, and a calculation can end in one that is up to 0.1 eV per atom above the lowest.", "Beside the open 4f shell of trivalent Ce, Eu or Yb, the gap in r²SCAN+rVV10 usually opens at the 4f levels, and was 4 to 8 times too narrow in our tests on five oxides.", "With spin–orbit coupling a gap in r²SCAN+rVV10 is usually too narrow, so it needn't be nearer the real one than the gap without.", "r²SCAN+rVV10 can choose the wrong magnetic order, or give one to a crystal that really has none."], "caution": "Some of these results are doubtful; see the notes after them.", "values": {"electron_mass_mₑ": 3.6, "electron_masses_by_direction_mₑ": {"in the ab plane": 4.2, "along c": 2.8}, "electron_density_of_states_mass_mₑ": 3.9, "effective_density_of_conduction_states_at_300_K_per_cm3": 1.9e+20, "distance_to_the_next_conduction_band_of_its_spin_eV": 0.0, "hole_mass_mₑ": 1.6, "hole_masses_by_direction_mₑ": {"in the ab plane": 1.1, "along c": 7.4}, "hole_density_of_states_mass_mₑ": 4.8, "effective_density_of_valence_states_at_300_K_per_cm3": 2.6e+20, "distance_to_the_next_valence_band_of_its_spin_eV": 0.0}, "structure": {"cell": {"a": 4.639, "c": 8.044}, "sites": [["Ce", "2d", "1/3", "2/3", 0.2248], ["Pb", "1a", 0, 0, 0], ["Cl", "2d", "1/3", "2/3", 0.6199]], "relaxed_in": "r²SCAN+rVV10", "starting_structure": "a guess, made by putting other elements into a structure that a learned potential had relaxed, and scaling its cell"}, "ground_state": {"method": "r²SCAN+rVV10", "program": "dft", "energy_above_hull_meV_per_atom": 22, "magnetic_order": "antiferromagnetic"}, "notes_on_the_results": {"notes": ["Two bands of one spin meet at the conduction bottom, to within 5 meV.", "The conduction band may be cerium's 4f, which r²SCAN misplaces.", "The remaining notes are on the crystal's structure and ground state.", "The crystal's relaxation moved far from the starting structure.", "The crystal's strongest bonds, judged by their lengths, formed layers before its relaxation, and now form a three-dimensional network."], "on_the_method": {"known_error": "We have no test on magnets or on bands as narrow as its electrons', whose masses depend strongly on the functional, and whose real carriers often hop as small polarons."}}, "run_times": {"this_property": ["r²SCAN+rVV10 single point with band energies, 7 runs (20 atoms, 72 k-points, spin-polarised): from 10 min (bands at 320 k-points) to 21 min (bands at 262 k-points) on 16 vCPUs (Intel Xeon), summing to 1.7 h.", "BoltzTraP2, band interpolation and Boltzmann transport (20 atoms, 48 bands, 736 irreducible k-points): 32 s on 4 vCPUs (AMD EPYC).", "Together these used 28 vCPU-hours."]}}